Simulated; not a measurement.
{"formula": "LaMg4Rh", "space_group": "Pmma", "property": "surface energy and work function", "of": {"face": "(1 0 0)", "terminations": ["Mg, with Mg at 0.51 Å and LaMgRh at 2.10 Å beneath it as cut", "Mg, with LaMgRh at 1.59 Å beneath it as cut"]}, "method": {"name": "r²SCAN on a slab", "program": "dft", "known_error": "In our r²SCAN tests, work functions were 0.2 eV too low on average and up to 0.7 (37 faces of 16 crystals), and five elements' mean surface energies within 21% of measurement; compounds' are untested."}, "notes": ["The surface stress is rough: in our test on one face of a metal, it went from 0.8 to 1.9 N/m with the mesh and the thickness.", "The cut breaks 21.0 Mg–Mg (3.08 to 3.25 Å), 12.0 La–Mg (3.57 Å) and 3.0 Mg–Rh (2.70 Å) bonds per nm², for the two new faces together.", "The slab's two sides differ, so its energy and stress are their means, and any pair of numbers is in the order of the terminations.", "The slab is bare and stoichiometric. A learned potential (PET-OMat) chose its cut and starting positions, from which r²SCAN relaxed it, with its middle held. A reconstruction may have been missed, and no other thickness was tried."], "values": {"mean_surface_energy_J_per_m2": 0.94, "work_function_eV": [3.22, 3.27], "mean_tensile_surface_stress_averaged_over_directions_N_per_m": 0.5, "outer_atoms_move_out_from_slab_middle_A": [{"Mg": -0.13}, {"Mg": -0.09}]}, "structure": {"cell": {"a": 8.388, "b": 4.491, "c": 7.439}, "sites": [["La", "2e", 0.25, 0, 0.4221], ["Mg", "2a", 0, 0, 0], ["Mg", "2f", 0.25, 0.5, 0.0365], ["Mg", "4j", 0.061, 0.5, 0.7071], ["Rh", "2e", 0.25, 0, 0.7719]], "relaxed_in": "r²SCAN", "starting_structure": "a calculated one from the Alexandria database", "slab": {"atoms": 24, "thickness_A": 16.8, "surface_cell": {"a": 4.49, "b": 7.44, "gamma": 90.0}}}, "ground_state": {"method": "r²SCAN", "program": "dft", "energy_above_hull_meV_per_atom": 0, "magnetic_order": "none"}, "notes_on_the_results": {"notes": ["Another cut of this face gives 0.94 J/m², as the mean of its two sides.", "Another cut of this face gives 0.93 J/m²."]}, "run_times": {"this_property": ["The learned potential PET-OMat, first guess at the structure, which DFT may not use (12 atoms): 13 s on 4 vCPUs (AMD EPYC).", "The learned potential PET-OMat, screening and relaxations of candidate slabs, 3 runs (at most 112 atoms): from 60 s (1 face) to 3.8 min (12 faces) on 16 vCPUs (AMD EPYC), summing to 5.9 min.", "r²SCAN relaxation in a fixed cell, 8 runs (cell with vacuum): from 34 s (24 atoms, 45 k-points, 5 steps) to 3.7 min (48 atoms, 20 k-points, 6 steps) on 16 vCPUs (Intel Xeon), summing to 16 min.", "r²SCAN single point, 14 runs: from 32 s (12 atoms, 832 k-points) to 4.1 min (48 atoms, 52 k-points, cell with vacuum) on 16 vCPUs (Intel Xeon), summing to 17 min.", "Together these used 10 vCPU-hours.", "These runs were for 8 cuts of its faces together."]}}